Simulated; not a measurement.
{"formula": "Zr2Fe5B4", "space_group": "Fmmm", "property": "magnetic ground state among collinear orders", "method": {"name": "r²SCAN", "program": "dft", "known_error": "On metals of V to Ni other than oxides and halides in our tests, it told rightly whether a magnet has a net moment or is an antiferromagnet in 82 of 96, made strong magnets' net moments 14% too large on average, and gave moments to 13 of 22 that have no magnetic order. Its competing phases and elements may have used any of our builds. Put on one zero, their energies agreed within 0.13 meV per atom in nine of ten, but about one magnetic run in fifty ended in another state."}, "notes": ["The moments are spins alone, and a site's is that within a sphere whose radius is about 0.4 of its atom's shortest bond.", "A label such as Fe1 counts that element's sites, in the structure's order.", "The polarisation is averaged over about 0.1 eV.", "Moments that are too large can reverse the polarisation's sign, as they do in iron.", "r²SCAN puts the magnetic metals Cr, Fe and Co too low in energy beside many of their compounds, so one that has been made can seem unstable, most of all where that element is among its competing phases.", "In our tests r²SCAN made most magnetic metals' net moments too large, a few by over half. A weak moment can be several times too large, and even a large one may not be real."], "caution": "Some of these results are doubtful; see the notes after them.", "values": {"magnetic_order": "ferrimagnetic", "kind_of_order_is_decided_in_this_method": true, "net_moment_μB_per_formula_unit": 4.19, "magnetisation_T": 0.4, "site_moments_μB": {"Zr": -0.15, "Fe1": 1.82, "Fe2": 2.44, "Fe3": -0.86}, "spin_polarisation_at_fermi_level_percent": 3, "list_of_orders": [{"order": "the ground state's order (spins opposed in none of the Fe2–Fe2 pairs at 2.44 Å, none of the Fe1–Fe2 pairs at 2.60 Å and all of the Fe2–Fe3 pairs at 2.70 Å)", "energy_meV_per_magnetic_atom": 0}, {"order": "spins opposed in none of the Fe2–Fe2 pairs at 2.44 Å, none of the Fe1–Fe2 pairs at 2.60 Å and half of the Fe2–Fe3 pairs at 2.70 Å", "energy_meV_per_magnetic_atom": 29}, {"order": "spins opposed in none of the Fe2–Fe2 pairs at 2.44 Å, half of the Fe1–Fe2 pairs at 2.60 Å and all of the Fe2–Fe3 pairs at 2.70 Å", "energy_meV_per_magnetic_atom": 57}, {"order": "spins opposed in all of the Fe2–Fe2 pairs at 2.44 Å and half of the Fe2–Fe3 pairs at 2.70 Å (0.7 to 2.2 μB on only 4/5 of the Fe)", "energy_meV_per_magnetic_atom": 102}]}, "structure": {"cell": {"a": 4.877, "b": 9.182, "c": 10.817}, "sites": [["Zr", "8i", 0, 0, 0.3502], ["Fe", "4a", 0, 0, 0], ["Fe", "8e", 0.25, 0.25, 0], ["Fe", "8f", 0.25, 0.25, 0.25], ["B", "16m", 0, 0.1406, 0.1416]], "relaxed_in": "r²SCAN", "starting_structure": "a calculated one from the Alexandria database"}, "ground_state": {"method": "r²SCAN", "program": "dft", "energy_above_hull_meV_per_atom": 248}, "notes_on_the_results": {"notes": ["By their coarse meshes of k-points, the list's energies can be several meV off.", "Spins are parallel out to 2.60 Å, and opposed in all of the Fe2–Fe3 pairs at 2.70 Å and in all at 3.64 Å.", "This is the lowest state found from 23 collinear starts. The list's distances and energies, per Fe, are from rougher runs with fewer k-points, on the structure relaxed from parallel spins. Some spins of a parallel start turned over by themselves, so there is no relaxed parallel state to compare with. The list leaves out further states, from +65 up."]}}